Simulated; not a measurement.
{"formula": "KTlSnSe2", "space_group": "C2/m", "property": "relaxed structure and formation energy", "method": {"name": "r²SCAN+rVV10", "program": "our DFT code"}, "notes": ["A learned potential took the relaxation's first steps, and DFT finished it. No distortion of lower symmetry was looked for, except any that an order of spins or orbitals brings, so the crystal may be unstable against one.", "The values with spin–orbit coupling rest on a further run, with no atom moved. All the others leave it out. In our tests on six compounds, our DFT code and VASP differed by 0.01 eV per atom on average in the coupling's effect on the formation energy.", "The hull is built from a list of measured and predicted phases of these elements, in the same method. Most of those were relaxed by a learned potential and then loosely by DFT, which in a few left the potential's cell as it was.", "Without spin–orbit coupling, which lowers free atoms of Tl, Pb, Bi and Po, the cohesive energy is too high.", "A label such as Se1 counts that element's sites, in the structure's order.", "The formation energy is relative to bcc K, hcp Tl, grey Sn and trigonal Se.", "Our list of phases has no other structure of this formula, so none was compared.", "Without spin–orbit coupling, a narrow gap in r²SCAN+rVV10 of a compound of Sb, Te, Hg or Tl can be too wide as well as too narrow."], "values": {"formation_energy_eV_per_atom": -0.726, "energy_above_hull_meV_per_atom": 52, "cohesive_energy_eV_per_atom": 3.15, "band_gap_eV": 1.07, "gap_is_direct": false, "least_direct_gap_eV": 1.31, "density_g_per_cm3": 5.28, "volume_Å3_per_atom": 32.7, "magnetic_order": "none", "formation_energy_with_spin_orbit_eV_per_atom": -0.7, "band_gap_with_spin_orbit_eV": 1.03, "least_direct_gap_with_spin_orbit_eV": 1.26, "dimensions_of_bonding": 3, "is_polar": false, "nearest_neighbours_Å": {"Sn–Se": 2.63, "Tl–Se": 3.0, "K–Se": 3.26}, "neighbours": {"K": "5 Se (2 at 3.26, 2 at 3.28 and 1 at 3.77 Å) and 2 Sn at 3.70 Å", "Tl": "4 Se (2 at 3.00, 1 at 3.25 and 1 at 3.38 Å) and 1 Tl at 3.75 Å [TlSe₄, all to one side, with angles of 81, 84, 88 and 159°; 1 more Se at 3.99 Å]", "Sn": "3 Se (1 at 2.63 and 2 at 2.74 Å) [SnSe₃ trigonal pyramid]", "Se1": "2 Sn at 2.74 Å (99° apart), 1 Tl at 3.25 Å and 3 K (2 at 3.26 and 1 at 3.77 Å)", "Se2": "1 Sn at 2.63 Å, 3 Tl (2 at 3.00 and 1 at 3.38 Å) and 2 K at 3.28 Å"}, "shortest_distances_of_other_pairs_Å": {"Sn–Sn": 3.69}, "lowest_mixture_of_other_formulas": [{"formula": "K4Sn2Se5", "space_group": "P-1", "share_of_atoms": 0.55, "formation_energy_eV_per_atom": -1.09, "structure_is_by_analogy": true}, {"formula": "Tl4SnSe3", "space_group": "P2_1", "share_of_atoms": 0.4, "formation_energy_eV_per_atom": -0.445, "structure_is_from": "the Materials Project"}, {"formula": "Sn", "share_of_atoms": 0.05}], "energy_above_that_mixture_meV_per_atom": 52}, "structure": {"cell": {"a": 15.845, "b": 4.15, "c": 11.903, "beta": 123.32}, "sites": [["K", "4i", 0.2219, 0, 0.1835], ["Tl", "4i", 0.1033, 0, 0.4677], ["Sn", "4i", 0.4537, 0, 0.1122], ["Se", "4i", 0.1176, 0, 0.8129], ["Se", "4i", 0.3578, 0, 0.6802]], "relaxed_in": "r²SCAN+rVV10", "before_relaxation": {"source": "a calculated one from the Alexandria database", "space_group": "C2/m", "cell": {"a": 16.076, "b": 4.308, "c": 11.904, "beta": 120.87}, "sites": [["K", "4i", 0.2242, 0, 0.1708], ["Tl", "4i", 0.1073, 0, 0.461], ["Sn", "4i", 0.4637, 0, 0.1174], ["Se", "4i", 0.1092, 0, 0.8094], ["Se", "4i", 0.3525, 0, 0.6874]]}}, "notes_on_the_results": {"notes": ["Through its 4 Se, Tl shares edges with 2 Tl and 2 Sn, and corners with 2 Tl (Tl–Se–Tl 88°) and 1 Sn. Through its 3 Se, Sn shares edges with 2 Tl, and corners with 1 Tl and 2 Sn (Sn–Se–Sn 99°). That count leaves out K.", "No moments survive from a start with parallel spins.", "The band gap is indirect, from a point near k = (0.07, 0.11, 0.47) to a point near k = (0, 0.38, 0). The least direct gap lies at a point near k = (0.07, 0, 0.36). Here k is in the reciprocal axes of the conventional cell."], "on_the_method": {"known_error": "On compounds with a large volume per atom in our tests, it missed measured formation enthalpies by 0.06 eV per atom and volumes by 1.7% on average. Its competing phases and elements may have used any of our builds. Put on one zero, their energies agreed within 0.13 meV per atom in nine of ten, but about one magnetic run in fifty ended in another state."}}, "run_times": {"relaxation_and_ground_state": ["The learned potential PET-MAD, first guess at the structure, which DFT may not use (10 atoms): 10 s on 4 vCPUs (AMD EPYC).", "Our DFT code, r²SCAN+rVV10 single point, 2 runs (10 atoms): 9 s (20 k-points) and 23 s (36 k-points, spin-polarised) on 4 vCPUs (Intel Xeon).", "Our DFT code, r²SCAN+rVV10 relaxation, 2 runs (10 atoms): 9 s (120 k-points, 2 steps) and 27 s (36 k-points, 12 steps) on 16 vCPUs (Intel Xeon).", "Our DFT code, r²SCAN+rVV10 single point with band energies, 2 runs (10 atoms, 36 k-points): 3 s (bands at 34 k-points) and 4 s (bands at 52 k-points) on 16 vCPUs (AMD EPYC).", "Our DFT code, r²SCAN+rVV10 single point with band energies, 2 runs (10 atoms, 36 k-points): 16 s (bands at 26 k-points) and 21 s (bands at 11 k-points) on 4 vCPUs (Intel Xeon).", "Our DFT code, r²SCAN+rVV10+SOC single point with band energies (10 atoms, 20 k-points, bands at 13 k-points): 14 s on 16 vCPUs (Intel Xeon).", "Together these used 20 vCPU-minutes."]}}